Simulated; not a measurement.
{"property": "hyperfine couplings of a paramagnetic defect, as ESR and ENDOR would see them", "host": "4H-SiC", "formula": "SiC", "defect": "Al on a site of Si next to B on a site of C", "symbol": "Al_Si–B_C", "charge": -1, "spin_S": "1/2", "lies_on": "the hexagonal site of Si and the quasi-cubic site of C", "method": "Every coupling is calculated by DFT, and not measured, in the plane-wave PAW program VASP 6.6.1 (a patched build), with the tensors as in Szász, Hornos, Marsman and Gali (Phys. Rev. B 88, 075202). Each is under its method's name: the screened hybrid HSE06; DD-PBE0, an unscreened hybrid with a share of 1/ε∞ = 0.151 of exact exchange (with ε∞ from r²SCAN in our DFT code); the meta-GGA r²SCAN; or the GGA PBEsol. With less exact exchange a trapped carrier tends to spread further. The cell has 160 sites, on r²SCAN's lattice from our DFT code, with the Γ point alone, a cutoff of 400 eV and the PAW files Al_GW, B, C and Si_GW. The starting structure and the spin came from an earlier search over sites, shapes and spins, in r²SCAN and HSE06 in our DFT code. HSE06 relaxed it at that spin, aiming at forces under 0.05 eV/Å. Each method was then made self-consistent at that one structure and spin, from HSE06's orbitals. To show the one k-point's error, which is probably smaller in the hybrids, PBEsol was also run on a 2×2×2 Monkhorst–Pack mesh. The contact term includes VASP's perturbative term for the core's polarisation at B and C, which VASP finds with a GGA's potential in every method. It leaves out the frozen core's polarisation at Al and Si. The calculation is scalar-relativistic, with no spin–orbit coupling, and so has no g shift and no orbital term. It has no vibrations either. Nuclear spins, moments and abundances are from EasySpin's table, after Stone (IAEA INDC(NDS)-0658 and 0650).", "lab_check": "For nuclei other than transition-metal guests' own, the method passed its check against 73 measured couplings of 45 centres: HSE06's median error in a coupling's size was 7%, with 65 within 30%. DD-PBE0's was 7%, r²SCAN's 10% and PBEsol's 19%. HSE06's median error in 16 measured quadrupole couplings' sizes was 8%, and 58 of 71 centres had the point group of their source's model. Signs weren't checked, and many of the measured values were read from abstracts or from others' tables. Another 8 measured centres have no finished calculation.", "known_error": "In tests in HSE06 on a few centres, the largest coupling of the atom with the most spin changed by up to 7% in a cell twice as large (5 centres, in SiC, AlN, Si₃N₄ and HfO₂), by up to 3% with a higher cutoff and finer grids (9 centres), and by under 1% when relaxed further (10). In the first two of those tests, weaker couplings changed by up to 11% and 6%. All of those were at the Γ point. For five more centres in smaller cells of InGaZnO₄, In₂O₃ and ZnO, three of them at a mean-value point, the higher cutoff and finer grids changed none by over 4%. In narrower gaps the spin reaches further, and the errors are larger: for Se⁺ in Si, in PBEsol, 512 sites on a mesh changed the nearest Si's coupling by about 20%, and a weaker one by over a factor of two. Each PAW file was tested on a few small radicals or free ions, against all-electron X2C in PySCF in the same functional, with the coupling's operator by our own code. Each isotope below has VASP's error in a for the worst test with s-like spin, and for the worst with pure p or d spin, whose a comes from polarisation alone, where there was such a test. Those errors are percentages of the all-electron HSE06 value, and a positive one lies on the side away from zero. With p or d spin, much of r²SCAN's and PBEsol's difference from HSE06 in a is this error in the core's treatment, so b and the atoms' spins compare the functionals more fairly. The field gradients weren't tested in that way. Quadrupole couplings of B, Zn, Ga, Ge and In may be somewhat off. Searching 61 defects again, with three times the random moves, found a lower state at 7 of their 183 stable charges (4%).", "definitions": "Couplings are for H = S·A·I, with the state's whole spin S, and include the sign of the isotope's magnetic moment. The isotropic part a is the contact term. The axial part b is half of the dipolar principal value of largest size, so an axial tensor has a + 2b along its axis and a − b across it. At g = 2, 28.0 MHz splits a line by 1 mT. Vzz is the electric field gradient's principal value of largest size, and η is |Vxx − Vyy|/|Vzz|. In the methods other than HSE06, b and Vzz are from the principal values whose axes lie nearest to HSE06's. An atom's spin is the net spin, in electrons, of all the space that is nearer to it than to any other atom, so a vacancy's is shared among its neighbours. The parts by angular momentum are those within its PAW sphere, which misses much of a diffuse orbital and can take in some of a neighbour's. Places are in Å from the defect's middle. They and the axes are in the Cartesian frame of the primitive cell below. A small v is a vacancy.", "notes": ["The quadrupole coupling of Al may be somewhat too small, through its PAW file."], "structure_in_HSE06": {"in_words": "One B lies on a 4-fold site of C, with 3 Si at 1.91 Å and 1 Al at 2.12 Å. One Al lies on a 4-fold site of Si, with 3 C at 1.96 Å and 1 B at 2.12 Å. Those two atoms are 2.12 Å apart.", "atoms_as_element_x_y_z_spin": ["B 0.00 -1.00 -0.36 0.47", "Al 0.00 1.00 0.36 0.15", "Si -1.60 -1.75 0.36 0.02", "Si 1.60 -1.74 0.36 0.02", "Si 0.00 -0.83 -2.26 0.01", "C 1.62 1.85 -0.34 0.04", "C -1.62 1.84 -0.34 0.04", "C 0.00 0.92 2.32 0.03"]}, "spin_on_all_atoms_by_element": {"HSE06": {"Al": 0.15, "B": 0.47, "C": 0.3, "Si": 0.08}, "DD-PBE0": {"Al": 0.14, "B": 0.45, "C": 0.32, "Si": 0.09}, "r²SCAN": {"Al": 0.14, "B": 0.46, "C": 0.32, "Si": 0.07}, "PBEsol": {"Al": 0.13, "B": 0.41, "C": 0.36, "Si": 0.11}, "PBEsol on the mesh": {"Al": 0.13, "B": 0.41, "C": 0.34, "Si": 0.12}}, "isotopes": {"²⁷Al": {"I": "5/2", "γ/2π_MHz/T": 11.103, "Q_barn": 0.1466, "natural_abundance_percent": 100.0, "tests_on_radicals": {"with s-like spin": {"all_electron_a_in_HSE06_MHz": 640, "VASP's_error_percent": {"HSE06": -1, "r²SCAN": -5, "PBEsol": 0}}, "with pure p spin": {"all_electron_a_in_HSE06_MHz": -118, "VASP's_error_percent": {"HSE06": 4, "r²SCAN": 11, "PBEsol": -4}}, "VASP's_error_in_b_in_HSE06_percent": 0}}, "¹¹B": {"I": "3/2", "γ/2π_MHz/T": 13.663, "Q_barn": 0.04059, "natural_abundance_percent": 80.1, "tests_on_radicals": {"with s-like spin": {"all_electron_a_in_HSE06_MHz": 375, "VASP's_error_percent": {"HSE06": 1, "r²SCAN": 2, "PBEsol": 4}}, "with pure p spin": {"all_electron_a_in_HSE06_MHz": -22.0, "VASP's_error_percent": {"HSE06": 99, "r²SCAN": -81, "PBEsol": 5}}, "VASP's_error_in_b_in_HSE06_percent": 2}}, "¹³C": {"I": "1/2", "γ/2π_MHz/T": 10.708, "natural_abundance_percent": 1.07, "tests_on_radicals": {"with s-like spin": {"all_electron_a_in_HSE06_MHz": 288, "VASP's_error_percent": {"HSE06": 1, "r²SCAN": 9, "PBEsol": 5}}, "with pure p spin": {"all_electron_a_in_HSE06_MHz": 83.2, "VASP's_error_percent": {"HSE06": 5, "r²SCAN": 40, "PBEsol": 19}}, "VASP's_error_in_b_in_HSE06_percent": 3}}, "²⁹Si": {"I": "1/2", "γ/2π_MHz/T": -8.465, "natural_abundance_percent": 4.6832, "tests_on_radicals": {"with s-like spin": {"all_electron_a_in_HSE06_MHz": -416, "VASP's_error_percent": {"HSE06": 1, "r²SCAN": -5, "PBEsol": 2}}, "with pure p spin": {"all_electron_a_in_HSE06_MHz": -145, "VASP's_error_percent": {"HSE06": 3, "r²SCAN": -15, "PBEsol": 8}}, "VASP's_error_in_b_in_HSE06_percent": -1}}}, "about_the_shells": "No symmetry was imposed on the runs. The approximate point group has those of the crystal's operations that keep the nearby atoms within 0.07 Å (0.2 Å in a flexible network, if its bonds match), and the main spins and their couplings within 15%, in HSE06 or on a mesh if one was run. Spins and tensors are averaged over it, since the supercell and its k-point often have less symmetry than the defect. Where they split like nuclei by more than that, the group found is too low. A shell is the nuclei of one element that lie about as far from the defect's middle and whose principal values match within about 5% of the largest, by symmetry or by chance. Its values are their mean, and its place, neighbours and axis are those of one of them. Only the defect's own atoms, those with the most spin and the most strongly coupled are given, and none that lies nearly as close to the defect's image in the next cell. The values are for one frozen structure, whose spin can be gathered on fewer atoms than ESR finds. A real centre that hops or tunnels between like distortions shows their average, and one on another of the host's sites may differ.", "approximate_point_group": "Cs", "shells": [{"nucleus": "²⁷Al", "count": 1, "role": "the defect's own", "place_Å": "0.00 1.00 0.36", "from_the_nearest_atom_with_the_most_spin_Å": 2.12, "neighbours": "3 C at 1.96 Å and 1 B at 2.12 Å", "spin_on_each_atom": {"HSE06": 0.146, "DD-PBE0": 0.141, "r²SCAN": 0.142, "PBEsol": 0.127, "PBEsol on the mesh": 0.132}, "spin_in_its_sphere_in_HSE06": {"s": 0.01, "p": 0.069, "d": 0.015}, "isotropic_a_MHz": {"HSE06": 71.8, "DD-PBE0": 65.4, "r²SCAN": 80.3, "PBEsol": 59.4, "PBEsol on the mesh": 67.9}, "axial_b_MHz": {"HSE06": 28.7, "DD-PBE0": 27.7, "r²SCAN": 27.9, "PBEsol": 24.9, "PBEsol on the mesh": 25.5}, "principal_values_in_HSE06_MHz": [129, 43.1, 43.0], "axis_of_b_in_HSE06": "0.00 0.95 0.31", "quadrupole_coupling_eQVzz/h_MHz": {"HSE06": 10.9, "DD-PBE0": 10.4, "r²SCAN": 10.1, "PBEsol": 9.11, "PBEsol on the mesh": 9.62}, "η_in_HSE06": 0.04}, {"nucleus": "¹¹B", "count": 1, "role": "the defect's own and the one with the most spin in HSE06", "place_Å": "0.00 -1.00 -0.36", "neighbours": "3 Si at 1.91 Å and 1 Al at 2.12 Å", "spin_on_each_atom": {"HSE06": 0.471, "DD-PBE0": 0.454, "r²SCAN": 0.464, "PBEsol": 0.407, "PBEsol on the mesh": 0.415}, "spin_in_its_sphere_in_HSE06": {"s": 0.015, "p": 0.253}, "isotropic_a_MHz": {"HSE06": 19.8, "DD-PBE0": 18.1, "r²SCAN": 42.8, "PBEsol": 17.6, "PBEsol on the mesh": 18.2}, "core's_part_of_a_in_HSE06_MHz": -40.9, "axial_b_MHz": {"HSE06": 31.1, "DD-PBE0": 30.2, "r²SCAN": 31.7, "PBEsol": 26.6, "PBEsol on the mesh": 27.1}, "principal_values_in_HSE06_MHz": [82.1, -11.5, -11.1], "axis_of_b_in_HSE06": "0.00 0.96 0.28", "quadrupole_coupling_eQVzz/h_MHz": {"HSE06": 2.27, "DD-PBE0": 2.2, "r²SCAN": 2.18, "PBEsol": 1.98, "PBEsol on the mesh": 2.08}, "η_in_HSE06": 0.02}, {"nucleus": "¹³C", "count": 2, "place_Å": "-1.56 -3.54 -0.30", "from_the_nearest_atom_with_the_most_spin_Å": 2.98, "neighbours": "4 Si at 1.87 to 1.91 Å", "spin_on_each_atom": {"HSE06": 0.051, "DD-PBE0": 0.052, "r²SCAN": 0.053, "PBEsol": 0.056, "PBEsol on the mesh": 0.051}, "spin_in_its_sphere_in_HSE06": {"s": 0.004, "p": 0.029}, "isotropic_a_MHz": {"HSE06": 16.9, "DD-PBE0": 15.5, "r²SCAN": 20.6, "PBEsol": 12.9, "PBEsol on the mesh": 15.9}, "core's_part_of_a_in_HSE06_MHz": -5.86, "axial_b_MHz": {"HSE06": 5.49, "DD-PBE0": 5.65, "r²SCAN": 5.84, "PBEsol": 5.9, "PBEsol on the mesh": 5.19}, "principal_values_in_HSE06_MHz": [27.9, 11.5, 11.3], "axis_of_b_in_HSE06": "0.28 0.95 0.15"}, {"nucleus": "²⁹Si", "count": 1, "place_Å": "0.00 -0.83 -2.26", "from_the_nearest_atom_with_the_most_spin_Å": 1.91, "neighbours": "3 C at 1.89 to 1.90 Å and 1 B at 1.91 Å", "spin_on_each_atom": {"HSE06": 0.013, "DD-PBE0": 0.013, "r²SCAN": 0.01, "PBEsol": 0.015, "PBEsol on the mesh": 0.016}, "spin_in_its_sphere_in_HSE06": {"s": -0.002, "p": -0.004, "d": 0.009}, "isotropic_a_MHz": {"HSE06": 21.9, "DD-PBE0": 20.1, "r²SCAN": 21.2, "PBEsol": 16.0, "PBEsol on the mesh": 15.1}, "axial_b_MHz": {"HSE06": 1.13, "DD-PBE0": 0.93, "r²SCAN": 1.01, "PBEsol": 0.46, "PBEsol on the mesh": 0.57}, "principal_values_in_HSE06_MHz": [24.2, 21.9, 19.7]}, {"nucleus": "¹³C", "count": 1, "place_Å": "0.00 -2.64 -2.85", "from_the_nearest_atom_with_the_most_spin_Å": 2.99, "neighbours": "4 Si at 1.88 to 1.90 Å", "spin_on_each_atom": {"HSE06": 0.037, "DD-PBE0": 0.038, "r²SCAN": 0.039, "PBEsol": 0.04, "PBEsol on the mesh": 0.044}, "spin_in_its_sphere_in_HSE06": {"s": 0.003, "p": 0.021}, "isotropic_a_MHz": {"HSE06": 14.8, "DD-PBE0": 13.6, "r²SCAN": 17.1, "PBEsol": 11.2, "PBEsol on the mesh": 13.0}, "core's_part_of_a_in_HSE06_MHz": -4.03, "axial_b_MHz": {"HSE06": 3.94, "DD-PBE0": 4.02, "r²SCAN": 4.18, "PBEsol": 4.13, "PBEsol on the mesh": 4.52}, "principal_values_in_HSE06_MHz": [22.7, 11.0, 10.7], "axis_of_b_in_HSE06": "0.00 0.83 0.56"}, {"nucleus": "²⁹Si", "count": 2, "place_Å": "-1.60 -1.75 0.36", "from_the_nearest_atom_with_the_most_spin_Å": 1.91, "neighbours": "3 C at 1.89 to 1.91 Å and 1 B at 1.91 Å", "spin_on_each_atom": {"HSE06": 0.018, "DD-PBE0": 0.019, "r²SCAN": 0.015, "PBEsol": 0.021, "PBEsol on the mesh": 0.021}, "spin_in_its_sphere_in_HSE06": {"s": -0.002, "d": 0.009}, "isotropic_a_MHz": {"HSE06": 19.2, "DD-PBE0": 17.4, "r²SCAN": 17.9, "PBEsol": 13.0, "PBEsol on the mesh": 11.9}, "axial_b_MHz": {"HSE06": -2.33, "DD-PBE0": -2.24, "r²SCAN": -2.12, "PBEsol": -2.08, "PBEsol on the mesh": -1.85}, "principal_values_in_HSE06_MHz": [22.6, 20.4, 14.5], "axis_of_b_in_HSE06": "0.88 0.20 -0.44"}, {"nucleus": "¹³C", "count": 2, "place_Å": "-1.62 1.84 -0.34", "from_the_nearest_atom_with_the_most_spin_Å": 3.27, "neighbours": "3 Si at 1.85 to 1.86 Å and 1 Al at 1.96 Å", "spin_on_each_atom": {"HSE06": 0.042, "DD-PBE0": 0.043, "r²SCAN": 0.044, "PBEsol": 0.046, "PBEsol on the mesh": 0.04}, "spin_in_its_sphere_in_HSE06": {"s": 0.003, "p": 0.025}, "isotropic_a_MHz": {"HSE06": 11.4, "DD-PBE0": 10.2, "r²SCAN": 14.5, "PBEsol": 7.91, "PBEsol on the mesh": 9.74}, "core's_part_of_a_in_HSE06_MHz": -4.88, "axial_b_MHz": {"HSE06": 4.74, "DD-PBE0": 4.86, "r²SCAN": 4.97, "PBEsol": 5.0, "PBEsol on the mesh": 4.23}, "principal_values_in_HSE06_MHz": [20.9, 6.72, 6.58], "axis_of_b_in_HSE06": "-0.52 0.85 -0.03"}, {"nucleus": "¹³C", "count": 1, "place_Å": "0.00 0.92 2.32", "from_the_nearest_atom_with_the_most_spin_Å": 3.29, "neighbours": "3 Si at 1.85 Å and 1 Al at 1.96 Å", "spin_on_each_atom": {"HSE06": 0.03, "DD-PBE0": 0.03, "r²SCAN": 0.031, "PBEsol": 0.031, "PBEsol on the mesh": 0.036}, "spin_in_its_sphere_in_HSE06": {"s": 0.002, "p": 0.017}, "isotropic_a_MHz": {"HSE06": 9.63, "DD-PBE0": 8.53, "r²SCAN": 11.7, "PBEsol": 6.39, "PBEsol on the mesh": 7.91}, "core's_part_of_a_in_HSE06_MHz": -3.29, "axial_b_MHz": {"HSE06": 3.41, "DD-PBE0": 3.43, "r²SCAN": 3.58, "PBEsol": 3.35, "PBEsol on the mesh": 3.8}, "principal_values_in_HSE06_MHz": [16.5, 6.43, 6.0], "axis_of_b_in_HSE06": "0.00 0.61 0.79"}], "agreement_between_methods": {"about": "Each is against HSE06. The overlap is 1 − Σ|s − s′|/Σ(|s| + |s′|) over all atoms, and is 1 where their spins are the same. The counts and the mean are over the shells above that have a principal value of 5 MHz or more in HSE06, and the mean is of the changes' sizes, in the principal value whose axis lies nearest to that of HSE06's largest.", "DD-PBE0": {"overlap_of_the_atoms'_spins": 0.98, "shells_with_the_same_sign_of_a": "8 of 8", "same_strongest_shell": true, "mean_change_in_the_largest_principal_value_percent": 6}, "r²SCAN": {"overlap_of_the_atoms'_spins": 0.98, "shells_with_the_same_sign_of_a": "8 of 8", "same_strongest_shell": true, "mean_change_in_the_largest_principal_value_percent": 13}, "PBEsol": {"overlap_of_the_atoms'_spins": 0.92, "shells_with_the_same_sign_of_a": "8 of 8", "same_strongest_shell": true, "mean_change_in_the_largest_principal_value_percent": 19}}, "host_crystal": {"space_group": "P6_3mc", "primitive_cell_Å": ["3.0779 0.0000 0.0000", "-1.5390 2.6655 0.0000", "0.0000 0.0000 10.0772"], "supercell_matrix": [[0, 4, 0], [2, -1, -1], [-5, -2, 0]], "nearest_image_Å": 12.3}, "run_times": ["a rough start in PBEsol or PBEsol+U, an HSE06 relaxation, and the couplings in HSE06 and then in the three other methods, and in PBEsol on a mesh, in VASP (160 atoms): 4,071 s on 16 vCPUs (AMD EPYC)."]}